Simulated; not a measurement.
{"material": "amorphous Al₀.₈Er₀.₂O₁.₅ on monolayer WSe₂", "family": "amorphous insulators on monolayer channels", "design": {"channel": "WSe2", "host": "Al", "guest": "Er", "share": 0.2, "nitrogen": 0}, "what": "one periodic stack of amorphous Al₀.₈Er₀.₂O₁.₅ and monolayer WSe₂, with two interfaces", "formula": "Al45Er11W12H8O88Se24", "method": "A stack is periodic, with one perfect trigonal prismatic sheet of 12 formula units between the two faces of a film of the insulator. The film was melted and quenched alone by the learned potential PET-MAD, with every mass set to 25 u, and four hydrogens on each face, which extra anions balance (two H₂O in an oxide). Restraints kept it within 21 Å, the anions apart, and each hydrogen on an anion near its face. That potential, with D3's dispersion, laid the sheet on the film and set the stack's height. Then r²SCAN+rVV10 relaxed its atoms for up to about eight steps at Γ, and r²SCAN at one other k-point lined up the sheet and the film's middle by the potentials at their atoms. The insulator's edges are medians over 6 cells of the glass alone, which PET-MAD quenched and r²SCAN relaxed. They are from PBE0 with 1/ε∞ of exact exchange, in one snapshot of PET-MAD's zero-point and 300 K vibrations. The sheet is cut from the 2H crystal, as r²SCAN+rVV10 relaxes that. Its edges are the free sheet's in HSE06, each moved as spin–orbit coupling moves r²SCAN's. The code is our DFT code, but for the crystal, the spin–orbit shifts and the glass's ε∞, which are VASP's.", "check_against_measurements": {"summary": "This method failed its check, against 20 barriers for holes by photoemission on MoS₂ and WS₂ of one or more layers. A change of insulator was 1.31 eV off (root mean square), where 0.5 was allowed and predicting no change gives 1.28. The values were 1.0 eV off, and the worst, one each of TiO₂ and ZnO, 2.5 eV. Three changes of channel on silica were 0.95 eV off, against 0.57. Six conduction edges by internal photoemission were from 0.4 eV too low to 1.4 eV too high. These figures are from before hydrogen was tethered to the anions in the melt. The channel's gap, which the barrier for electrons subtracts, is unchecked, as are the density, the permittivity and the bonds.", "properties": {}}, "known_limit": "Where our DFT code holds a lanthanide's 4f shell in the core, it uses pslibrary's PAW files with an added f projector. That projector was set by agreement with VASP, so a repeat in VASP isn't wholly independent.", "caveats": ["The barriers rest on the dipoles of the film's faces, which the potential and the assumed amount of hydrogen set, and the standard errors leave that out. The potential feels no long-range field, and nothing keeps a film unpolarised. So a stack's barriers are for the film's middle, between faces whose own can differ by 2 eV. An insulator that is grown on a sheet may meet it quite differently, and its screening of the sheet's gap isn't included.", "A stack has a gap if r²SCAN gives it over 0.3 eV at its one k-point. The others are averaged in, and the mean is unsound if they are the majority.", "The learned potential treated Er as Y. DFT has Er with its 4f shell in the core, so the edges leave out any 4f levels.", "By our own rule, a cell is partly crystallised if its cations' strongest Bragg peak is over half a perfect crystal's. Glassy ones have 0.15 to 0.4 of it, and some lie between.", "The hybrid's gaps of these glasses can miss those of real films by about 2 eV either way. Silica's is 9.9 eV against a measured 8.9 (Afanas'ev and Stesmans, 2000).", "The quick quench leaves defects in some films, such as molecules of water, or silicon with under four anions."], "this_stack": {"electron_barrier_ev": 1.582, "hole_barrier_ev": 3.495, "r2scan_gap_at_one_k_point_ev": 2.279}, "mean_of_all_stacks": {"electron_barrier_ev": 1.662, "hole_barrier_ev": 3.405, "percent_with_a_gap": 100.0}, "partly_crystallised": false, "strongest_bragg_peak_of_the_cations": 0.206, "closest_pair_across_without_hydrogen": {"atoms": "Se–O", "angstrom": 3.17}, "hydrogens_on_no_anion": 0, "oxygens_with_two_or_more_hydrogens": 1, "quench_ps": 14.1, "structure_from_learned_potential": {"lattice_angstrom": [[11.424, 0.0, 0.0], [-5.712, 9.894, 0.0], [0.0, 0.0, 24.497]], "sites_fractional": [["W", 0.148, 0.6724, 0.0665], ["Se", 0.8152, 0.3402, 0.9973], ["Se", 0.8136, 0.3375, 0.1335], ["W", 0.3146, 0.0052, 0.0656], ["Se", 0.9802, 0.6729, 0.0002], ["Se", 0.9796, 0.6711, 0.1342], ["W", 0.1473, 0.1731, 0.0654], ["Se", 0.8136, 0.839, 0.9985], ["Se", 0.8119, 0.8398, 0.1335], ["W", 0.3145, 0.5053, 0.0656], ["Se", 0.9809, 0.1722, 0.9972], ["Se", 0.9805, 0.172, 0.1334], ["W", 0.4806, 0.8392, 0.0652], ["Se", 0.148, 0.5059, 0.9983], ["Se", 0.1476, 0.5048, 0.1338], ["W", 0.481, 0.3396, 0.0652], ["Se", 0.1466, 0.0045, 0.9988], ["Se", 0.1479, 0.0069, 0.1334], ["W", 0.6464, 0.6724, 0.0658], ["Se", 0.3141, 0.3387, 0.9972], ["Se", 0.3147, 0.3388, 0.1334], ["W", 0.8135, 0.0063, 0.0653], ["Se", 0.4804, 0.6718, 0.9976], ["Se", 0.48, 0.6729, 0.1334], ["W", 0.6484, 0.1723, 0.0645], ["Se", 0.3129, 0.8381, 0.9976], ["Se", 0.3149, 0.8395, 0.1338], ["W", 0.813, 0.5045, 0.0663], ["Se", 0.4801, 0.1718, 0.9973], ["Se", 0.4831, 0.1732, 0.1322], ["W", 0.9792, 0.839, 0.0671], ["Se", 0.6481, 0.5063, 0.9978], ["Se", 0.6468, 0.5058, 0.1335], ["W", 0.9805, 0.3383, 0.0656], ["Se", 0.6473, 0.005, 0.9965], ["Se", 0.6471, 0.0062, 0.1331], ["Al", 0.2218, 0.8318, 0.5604], ["O", 0.3555, 0.9052, 0.6129], ["Al", 0.1675, 0.101, 0.5211], ["O", 0.0681, 0.8157, 0.5921], ["Al", 0.554, 0.3459, 0.3289], ["O", 0.7992, 0.2179, 0.3333], ["Er", 0.1131, 0.657, 0.4109], ["O", 0.917, 0.1483, 0.4238], ["Er", 0.9247, 0.3128, 0.7756], ["O", 0.7972, 0.0294, 0.6336], ["O", 0.9233, 0.5867, 0.6537], ["O", 0.792, 0.9521, 0.3451], ["O", 0.7331, 0.4013, 0.6987], ["Al", 0.36, 0.5306, 0.7005], ["O", 0.2224, 0.1486, 0.7522], ["Al", 0.9985, 0.847, 0.2822], ["O", 0.4133, 0.8485, 0.7431], ["O", 0.4323, 0.6193, 0.7618], ["O", 0.8274, 0.0765, 0.5337], ["Al", 0.7296, 0.7941, 0.3061], ["Al", 0.8633, 0.4084, 0.6592], ["Al", 0.8858, 0.1319, 0.3503], ["O", 0.2697, 0.5438, 0.6425], ["O", 0.5894, 0.6424, 0.2709], ["Al", 0.7039, 0.8998, 0.8474], ["Al", 0.8586, 0.4586, 0.4775], ["Al", 0.8833, 0.3962, 0.3205], ["O", 0.9888, 0.9007, 0.7875], ["O", 0.3393, 0.6716, 0.84], ["O", 0.1447, 0.7352, 0.7987], ["O", 0.5512, 0.3023, 0.5539], ["O", 0.0828, 0.9752, 0.3303], ["O", 0.3116, 0.5412, 0.3229], ["Al", 0.8452, 0.9615, 0.5781], ["Al", 0.0729, 0.6645, 0.2821], ["O", 0.6464, 0.9667, 0.4321], ["O", 0.7484, 0.7381, 0.6737], ["Al", 0.4743, 0.565, 0.327], ["O", 0.2569, 0.0819, 0.6213], ["O", 0.013, 0.9629, 0.6801], ["O", 0.7251, 0.2887, 0.4742], ["Er", 0.6009, 0.1162, 0.3913], ["Al", 0.2876, 0.5022, 0.807], ["O", 0.5057, 0.4518, 0.3611], ["Er", 0.3482, 0.1944, 0.8298], ["O", 0.0252, 0.4908, 0.4748], ["O", 0.6371, 0.7305, 0.8723], ["Al", 0.6795, 0.375, 0.8366], ["Al", 0.7743, 0.5867, 0.6839], ["O", 0.7309, 0.7893, 0.5657], ["O", 0.6634, 0.1756, 0.768], ["O", 0.4756, 0.5465, 0.572], ["O", 0.956, 0.822, 0.8876], ["O", 0.4751, 0.179, 0.6799], ["Al", 0.6761, 0.4753, 0.5527], ["Al", 0.0854, 0.9657, 0.6188], ["O", 0.3309, 0.1065, 0.2477], ["O", 0.8839, 0.5899, 0.4294], ["O", 0.5182, 0.7593, 0.6351], ["O", 0.2366, 0.4017, 0.7452], ["O", 0.8515, 0.5353, 0.5403], ["Er", 0.3994, 0.4519, 0.4864], ["Al", 0.4796, 0.7872, 0.7906], ["O", 0.3182, 0.6833, 0.4138], ["O", 0.7393, 0.4263, 0.3407], ["O", 0.758, 0.7187, 0.3684], ["Al", 0.3051, 0.9575, 0.4644], ["O", 0.5531, 0.3489, 0.7818], ["O", 0.2875, 0.5602, 0.5184], ["O", 0.1081, 0.0881, 0.4516], ["Er", 0.9921, 0.8905, 0.4052], ["O", 0.1648, 0.1036, 0.8704], ["O", 0.1276, 0.6429, 0.5694], ["O", 0.2206, 0.7253, 0.3223], ["O", 0.3761, 0.0199, 0.809], ["Er", 0.2907, 0.9704, 0.322], ["O", 0.2243, 0.9239, 0.7128], ["O", 0.4842, 0.5013, 0.6755], ["O", 0.1927, 0.8928, 0.4085], ["O", 0.8008, 0.303, 0.6042], ["O", 0.4601, 0.7891, 0.5441], ["Al", 0.379, 0.7464, 0.348], ["Al", 0.3847, 0.7234, 0.4806], ["O", 0.8502, 0.8232, 0.2581], ["Er", 0.922, 0.6615, 0.8243], ["O", 0.3762, 0.4301, 0.8437], ["O", 0.8479, 0.4277, 0.818], ["Al", 0.5978, 0.2654, 0.7302], ["O", 0.0347, 0.4628, 0.3624], ["O", 0.47, 0.1773, 0.3495], ["Al", 0.9772, 0.6396, 0.5887], ["Al", 0.0942, 0.2144, 0.4177], ["Al", 0.5086, 0.8986, 0.599], ["O", 0.0529, 0.3599, 0.5742], ["O", 0.5315, 0.3549, 0.2578], ["Al", 0.7802, 0.1489, 0.59], ["O", 0.6038, 0.0677, 0.5697], ["O", 0.7959, 0.8654, 0.4582], ["Al", 0.1116, 0.9767, 0.7375], ["O", 0.5442, 0.7431, 0.3476], ["Al", 0.6106, 0.6533, 0.6274], ["O", 0.9701, 0.1528, 0.7449], ["O", 0.0674, 0.2388, 0.3445], ["Al", 0.5867, 0.1858, 0.521], ["O", 0.5722, 0.9408, 0.8424], ["O", 0.12, 0.8216, 0.2502], ["Al", 0.1675, 0.626, 0.8422], ["Er", 0.8207, 0.9338, 0.7165], ["O", 0.2875, 0.269, 0.5331], ["O", 0.6395, 0.5499, 0.4961], ["O", 0.2248, 0.9821, 0.5199], ["Er", 0.3962, 0.3102, 0.6202], ["Er", 0.6055, 0.5837, 0.7952], ["Al", 0.1405, 0.2306, 0.7246], ["Al", 0.6747, 0.7177, 0.5016], ["Al", 0.5518, 0.0805, 0.8236], ["O", 0.5363, 0.6995, 0.4593], ["O", 0.8687, 0.0126, 0.86], ["Al", 0.1124, 0.3826, 0.6399], ["O", 0.0531, 0.6168, 0.8922], ["Al", 0.2876, 0.8719, 0.7685], ["O", 0.4529, 0.9278, 0.3493], ["O", 0.1781, 0.274, 0.6546], ["Al", 0.7986, 0.0279, 0.4673], ["Al", 0.3444, 0.0212, 0.6608], ["Al", 0.6542, 0.8221, 0.4054], ["O", 0.2759, 0.8021, 0.4922], ["O", 0.9598, 0.4994, 0.2642], ["O", 0.9673, 0.7002, 0.3327], ["O", 0.1153, 0.4573, 0.8217], ["O", 0.6798, 0.5367, 0.6173], ["O", 0.0188, 0.0181, 0.5651], ["Al", 0.0029, 0.9808, 0.8535], ["Al", 0.8085, 0.5941, 0.3675], ["Al", 0.1664, 0.4226, 0.3586], ["O", 0.4736, 0.0827, 0.4673], ["O", 0.7896, 0.6246, 0.7547], ["O", 0.9912, 0.384, 0.6884], ["O", 0.661, 0.831, 0.779], ["Al", 0.1135, 0.4989, 0.5335], ["O", 0.5726, 0.216, 0.867], ["O", 0.705, 0.5319, 0.86], ["O", 0.2207, 0.3817, 0.4228], ["Al", 0.3867, 0.633, 0.5867], ["H", 0.6027, 0.3709, 0.2327], ["H", 0.6116, 0.5949, 0.244], ["H", 0.2758, 0.08, 0.215], ["H", 0.404, 0.2034, 0.2452], ["H", 0.9987, 0.5281, 0.9076], ["H", 0.6799, 0.7051, 0.9], ["H", 0.9976, 0.8212, 0.9215], ["H", 0.3881, 0.4539, 0.8819]]}, "structure_after_r2scan": {"lattice_angstrom": [[11.424, 0.0, 0.0], [-5.712, 9.894, 0.0], [0.0, 0.0, 24.497]], "sites_fractional": [["W", 0.1388, 0.7005, 0.0682], ["Se", 0.8062, 0.3684, 0.9981], ["Se", 0.803, 0.3653, 0.1352], ["W", 0.304, 0.0329, 0.0668], ["Se", 0.9717, 0.7001, 0.0011], ["Se", 0.9696, 0.6986, 0.136], ["W", 0.1379, 0.2006, 0.0672], ["Se", 0.8051, 0.867, 0.9988], ["Se", 0.8029, 0.868, 0.1354], ["W", 0.3052, 0.5335, 0.0677], ["Se", 0.9719, 0.2013, 0.9987], ["Se", 0.9706, 0.1998, 0.1353], ["W", 0.4711, 0.8674, 0.0664], ["Se", 0.1394, 0.534, 0.0001], ["Se", 0.1384, 0.5332, 0.1362], ["W", 0.471, 0.3676, 0.0664], ["Se", 0.1361, 0.0324, 0.9994], ["Se", 0.1377, 0.0339, 0.1356], ["W", 0.6379, 0.7012, 0.067], ["Se", 0.3039, 0.3671, 0.9986], ["Se", 0.3052, 0.3666, 0.1355], ["W", 0.8044, 0.0339, 0.0665], ["Se", 0.4708, 0.6998, 0.9986], ["Se", 0.4716, 0.7018, 0.1353], ["W", 0.6388, 0.2006, 0.0654], ["Se", 0.303, 0.8659, 0.9985], ["Se", 0.3064, 0.8679, 0.1354], ["W", 0.8036, 0.5326, 0.0673], ["Se", 0.4698, 0.1999, 0.9979], ["Se", 0.4736, 0.2015, 0.1331], ["W", 0.9698, 0.8665, 0.0683], ["Se", 0.6385, 0.5346, 0.9986], ["Se", 0.6372, 0.5339, 0.1351], ["W", 0.9713, 0.3671, 0.0675], ["Se", 0.638, 0.033, 0.9975], ["Se", 0.6378, 0.0345, 0.1343], ["Al", 0.2249, 0.8246, 0.56], ["O", 0.3587, 0.9006, 0.6124], ["Al", 0.1727, 0.0954, 0.5205], ["O", 0.0716, 0.8098, 0.5915], ["Al", 0.5574, 0.3381, 0.3312], ["O", 0.8008, 0.2127, 0.3366], ["Er", 0.1176, 0.6529, 0.4115], ["O", 0.9245, 0.1399, 0.4242], ["Er", 0.9279, 0.3071, 0.7747], ["O", 0.7996, 0.0208, 0.6343], ["O", 0.9261, 0.5811, 0.6537], ["O", 0.7929, 0.948, 0.3438], ["O", 0.7346, 0.3959, 0.6984], ["Al", 0.363, 0.5228, 0.7004], ["O", 0.2238, 0.1421, 0.7512], ["Al", 0.0056, 0.8471, 0.2829], ["O", 0.4091, 0.8363, 0.7408], ["O", 0.4353, 0.61, 0.7621], ["O", 0.8303, 0.0689, 0.5343], ["Al", 0.7353, 0.7916, 0.3054], ["Al", 0.8649, 0.4025, 0.6595], ["Al", 0.8898, 0.1272, 0.351], ["O", 0.2725, 0.5378, 0.6427], ["O", 0.594, 0.6395, 0.271], ["Al", 0.7031, 0.8918, 0.8443], ["Al", 0.8634, 0.4554, 0.4774], ["Al", 0.8858, 0.391, 0.3235], ["O", 0.9834, 0.8952, 0.7836], ["O", 0.335, 0.6638, 0.8376], ["O", 0.139, 0.7266, 0.7963], ["O", 0.5524, 0.295, 0.5544], ["O", 0.0891, 0.9729, 0.3321], ["O", 0.3154, 0.5384, 0.3232], ["Al", 0.8483, 0.9536, 0.5786], ["Al", 0.075, 0.6602, 0.2838], ["O", 0.6535, 0.9617, 0.4318], ["O", 0.7534, 0.734, 0.6729], ["Al", 0.478, 0.5601, 0.3271], ["O", 0.2603, 0.0785, 0.6195], ["O", 0.0163, 0.9607, 0.6783], ["O", 0.729, 0.2857, 0.4751], ["Er", 0.6016, 0.1051, 0.3915], ["Al", 0.2869, 0.4946, 0.8067], ["O", 0.5075, 0.4455, 0.3609], ["Er", 0.3479, 0.1847, 0.8271], ["O", 0.0302, 0.4883, 0.4745], ["O", 0.6376, 0.7209, 0.8678], ["Al", 0.6789, 0.3652, 0.8359], ["Al", 0.7758, 0.5809, 0.6836], ["O", 0.7328, 0.7818, 0.565], ["O", 0.6605, 0.1669, 0.7663], ["O", 0.4764, 0.5376, 0.5719], ["O", 0.9521, 0.8139, 0.8841], ["O", 0.4755, 0.1762, 0.6785], ["Al", 0.678, 0.4678, 0.5527], ["Al", 0.0894, 0.9605, 0.6176], ["O", 0.3423, 0.093, 0.2497], ["O", 0.8924, 0.5916, 0.4305], ["O", 0.5212, 0.7521, 0.6345], ["O", 0.2365, 0.3954, 0.7445], ["O", 0.8544, 0.5299, 0.5405], ["Er", 0.4026, 0.4468, 0.4875], ["Al", 0.4794, 0.7789, 0.7883], ["O", 0.3175, 0.6721, 0.4143], ["O", 0.7433, 0.4229, 0.344], ["O", 0.7613, 0.7157, 0.3683], ["Al", 0.3101, 0.9511, 0.4644], ["O", 0.5525, 0.3422, 0.781], ["O", 0.2905, 0.5521, 0.5182], ["O", 0.1153, 0.0806, 0.4505], ["Er", 0.0007, 0.8848, 0.4056], ["O", 0.165, 0.0922, 0.8664], ["O", 0.1307, 0.6364, 0.5693], ["O", 0.2223, 0.7208, 0.3244], ["O", 0.3734, 0.0107, 0.8064], ["Er", 0.2941, 0.9614, 0.3238], ["O", 0.2243, 0.9178, 0.7106], ["O", 0.4865, 0.4932, 0.675], ["O", 0.1958, 0.8857, 0.409], ["O", 0.8026, 0.2945, 0.6052], ["O", 0.4599, 0.7813, 0.5442], ["Al", 0.3803, 0.7372, 0.3488], ["Al", 0.3874, 0.7151, 0.4804], ["O", 0.857, 0.821, 0.258], ["Er", 0.9162, 0.6498, 0.8236], ["O", 0.3737, 0.4177, 0.8421], ["O", 0.8473, 0.4196, 0.816], ["Al", 0.5981, 0.2599, 0.7291], ["O", 0.0393, 0.4597, 0.3642], ["O", 0.4732, 0.1687, 0.3515], ["Al", 0.9804, 0.6339, 0.5888], ["Al", 0.1018, 0.2079, 0.4166], ["Al", 0.5106, 0.8912, 0.599], ["O", 0.0554, 0.3548, 0.5744], ["O", 0.5378, 0.3427, 0.2597], ["Al", 0.7826, 0.1406, 0.5907], ["O", 0.6069, 0.0605, 0.5697], ["O", 0.8021, 0.8588, 0.4578], ["Al", 0.1123, 0.9707, 0.7359], ["O", 0.5462, 0.737, 0.3484], ["Al", 0.6141, 0.6477, 0.627], ["O", 0.9711, 0.1475, 0.7441], ["O", 0.0716, 0.2367, 0.3448], ["Al", 0.5909, 0.1805, 0.5213], ["O", 0.5694, 0.9309, 0.8402], ["O", 0.1272, 0.8195, 0.2526], ["Al", 0.1628, 0.618, 0.8401], ["Er", 0.8257, 0.9263, 0.7168], ["O", 0.2921, 0.264, 0.5328], ["O", 0.6398, 0.541, 0.4957], ["O", 0.2287, 0.9754, 0.5194], ["Er", 0.3974, 0.3052, 0.6188], ["Er", 0.6031, 0.57, 0.7953], ["Al", 0.1416, 0.2244, 0.7237], ["Al", 0.6794, 0.7105, 0.5006], ["Al", 0.5492, 0.071, 0.8219], ["O", 0.5406, 0.6945, 0.4596], ["O", 0.8673, 0.0056, 0.8574], ["Al", 0.1147, 0.3772, 0.6401], ["O", 0.0483, 0.6113, 0.8901], ["Al", 0.2845, 0.8614, 0.7661], ["O", 0.4537, 0.9195, 0.3515], ["O", 0.1824, 0.2696, 0.6539], ["Al", 0.8045, 0.0212, 0.4676], ["Al", 0.3469, 0.0175, 0.6594], ["Al", 0.6603, 0.8166, 0.4047], ["O", 0.2776, 0.7939, 0.4916], ["O", 0.9599, 0.4951, 0.2671], ["O", 0.9716, 0.6991, 0.3341], ["O", 0.1126, 0.4489, 0.8204], ["O", 0.6828, 0.5315, 0.6168], ["O", 0.0217, 0.0106, 0.5636], ["Al", 0.001, 0.9734, 0.8504], ["Al", 0.8132, 0.5921, 0.3689], ["Al", 0.1716, 0.4199, 0.3601], ["O", 0.4793, 0.0756, 0.4673], ["O", 0.786, 0.6165, 0.7548], ["O", 0.9934, 0.379, 0.6891], ["O", 0.6614, 0.8265, 0.7758], ["Al", 0.1169, 0.4926, 0.5331], ["O", 0.5698, 0.2058, 0.8653], ["O", 0.705, 0.5226, 0.8592], ["O", 0.2284, 0.3755, 0.4231], ["Al", 0.3889, 0.6256, 0.5867], ["H", 0.6117, 0.3622, 0.2355], ["H", 0.6158, 0.5951, 0.2426], ["H", 0.2862, 0.0665, 0.2175], ["H", 0.4152, 0.1905, 0.2472], ["H", 0.9947, 0.5235, 0.9065], ["H", 0.6757, 0.6954, 0.8974], ["H", 0.0034, 0.8144, 0.9154], ["H", 0.3825, 0.4351, 0.881]]}, "definitions": "The barrier for holes is the channel's valence edge less the insulator's, and that for electrons is the insulator's conduction edge less the channel's. By our own rule, the glass's valence edge passes over one filled level for every 20 anions, which in oxides usually puts it 0.2 to 0.7 eV under the highest, and with nitrogen can put it further. Its conduction edge passes over up to as many empty levels that are spread over fewer than ten atoms.", "run_times": ["r²SCAN and HSE06 on the channel in our DFT code, 2 runs (3 to 12 atoms): 24 to 45 s each on 16 vCPUs (AMD EPYC, Intel Xeon).", "melt, quench and vibrations of the glass with PET-MAD, 6 runs (115 atoms): 2,138 to 3,420 s each on 4 vCPUs (AMD EPYC).", "r²SCAN relaxation of the glass in our DFT code, 6 runs (115 atoms): 118 to 234 s each on 16 vCPUs (AMD EPYC, Intel Xeon).", "levels of the glass in our DFT code, once with HSE06 and twice with dielectric-dependent PBE0, 6 runs (115 atoms): 159 to 412 s each on 16 vCPUs (AMD EPYC, Intel Xeon).", "melt and quench of the film with PET-MAD, 16 runs (152 atoms): 2,171 to 4,158 s each on 4 vCPUs (AMD EPYC).", "relaxation of the sheet on the film with PET-MAD and D3, 16 runs (188 atoms): 579 to 1,018 s each on 4 vCPUs (AMD EPYC).", "r²SCAN+rVV10 relaxation of the stack in our DFT code, 16 runs (188 atoms): 88 to 176 s each on 16 vCPUs (AMD EPYC, Intel Xeon)."]}